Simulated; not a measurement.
{"guest": "Cu", "face": "γ-TiAl(110)", "about": "Cu in place of Ti, from the face inwards. That bears on whether it gathers at the face of a growing film of TiAl, or is buried in it. The face was cut from the crystal with a = 2.81, c = 4.06 Å, with Al outermost. Its indices are those of the usual four-atom cell, whose a is √2 times that one. In r²SCAN+rVV10 a thinner clean slab has a lower magnetic state, which isn't used.", "method": "Plane-wave PAW DFT in VASP 6.6.1, with its usual datasets at 450 eV. rev-vdW-DF2 made the structures, from the proposals of the learned potential PET-MAD. RPBE, BEEF-vdW and r²SCAN+rVV10 are single points on those, with all lengths scaled to each one's own lattice. The face is an ideal one, in a small cell with no other defect, and energies are electronic unless they say otherwise. The slab is Al30Ti24, 11.2 Å thick with its lowest 18 atoms held, in a cell of 0.68 nm² by 24.7 Å. Its k-mesh is 3×3 for structures and 4×4 shifted for energies, which are extrapolated from a Gaussian smearing of 0.2 eV, and have a dipole correction. The slab's runs have no spin, and each state was tested for a magnet from one start in rev-vdW-DF2. Against rev-vdW-DF2's, lengths are +1.2% in RPBE, +0.4% in BEEF-vdW, +0.0% in r²SCAN+rVV10. The guest is counted from solid Cu, and the atom that it replaces from solid Ti, which needn't be in equilibrium with this compound.", "search": "One Ti atom was replaced in each of 2 of its planes. At each site, PET-MAD relaxed 32 starts up to 1.5 Å off the site, and DFT the lowest one or two that stayed within 2.4 Å of it and left the other atoms on theirs. Any structure in which whole planes of the film had slid was set aside, even if lower, since these values are for the unfaulted film. The guest may be lower between the atoms, on top of the face, or where a neighbour has filled the site, none of which is sought here, and nor is any barrier.", "known_errors": ["Our check against measurements, mostly quoted ones, had only lone atoms in pure metals, with no halogen and only two on a lattice site. It added the interstitials' zero-point energies. For the deepest H's energy against the enthalpy of solution in the bulk, in 14 cases (H), rev-vdW-DF2 was off by a mean 0.11 eV (24% of their mean size), and by 21% in the changes between them, which met our mark. The first figure is 42% in RPBE, 52% in BEEF-vdW and 23% in r²SCAN+rVV10. For the face's state against the deepest, beside the enthalpy of segregation, in 15 cases (C, S, Si and H), rev-vdW-DF2 was off by a mean 0.29 eV (23% of their mean size), and by 56% in the changes between them, which missed our mark. The first figure is 25% in RPBE, 25% in BEEF-vdW and 30% in r²SCAN+rVV10. Those on a lattice site were off by 0.70 eV (50%) and 0.75 eV (79%), against measurements that we had marked beforehand as weak.", "In random samples, the differences between a case's states and tops moved by a mean 0.01 eV (1% of their mean size) and at most 0.10 eV, in 174 cases, with two more k-points each way in rev-vdW-DF2. Lone atoms' formation energies then moved by a mean 0.01 eV (1% of their mean size) and at most 0.14 eV, in 171 cases. The Bader charges' grid wasn't tested.", "Our DFT code, a second code with its own datasets, differed on the energies between states and tops by a mean 0.02 eV (1% of their mean size) and at most 0.14 eV, in 122 cases, and in r²SCAN+rVV10 by a mean 0.02 eV (1% of their mean size) and at most 0.15 eV, in 122 cases. It didn't repeat the formation energies.", "On lattice sites, a larger slab moved those differences in rev-vdW-DF2 by a mean 0.11 eV (13% of their mean size) and at most 0.53 eV, in 18 cases, and the formation energies by a mean 0.09 eV (5% of their mean size) and at most 0.59 eV, in 20 cases.", "Between the atoms, a larger slab moved those differences in rev-vdW-DF2 by a mean 0.08 eV (4% of their mean size) and at most 0.37 eV, in 9 cases, and the formation energies by a mean 0.05 eV (4% of their mean size) and at most 0.20 eV, in 9 cases.", "With three times the starts, on the same potential, 1 of 119 states and 1 of 15 tops were new or over 0.05 eV lower."], "sites": [{"site_under_the_outermost_atoms_Å": 1.3, "the_guest_lies": "in the site", "formation_energy_eV": {"rev-vdW-DF2": 0.55, "RPBE": 0.52, "BEEF-vdW": 0.56, "r²SCAN+rVV10": 0.73, "range": "0.21 eV, 36% of their mean size", "signs": "agree"}, "energy_over_that_at_4.2_Å_eV": {"rev-vdW-DF2": 0.02, "RPBE": 0.03, "BEEF-vdW": 0.01, "r²SCAN+rVV10": 0.07, "range": "0.06 eV, of values near zero", "signs": "too near zero to tell"}, "in_rev-vdW-DF2": {"move_off_the_site_Å": 0.21, "height_over_the_clean_face's_outermost_atoms_Å": -1.11, "nearest_neighbours_Å": {"Al": [2.63, 2.63, 2.65, 2.65, 2.94, 2.94, 2.95, 2.95], "Ti": [2.8, 2.8, 2.95]}, "bader_charge_e": -0.97, "largest_move_of_a_film_atom_Å": 0.12, "it_and_its_neighbours_Å": "Cu 0.00 0.00 -1.11; Al -2.31 0.62 -0.02; Al 2.32 -0.62 -0.02; Al -1.45 -1.94 -0.04; Al 1.45 1.94 -0.04; Ti -0.91 2.63 -1.40; Ti 0.92 -2.63 -1.41; Al -2.36 0.66 -2.73; Al 2.36 -0.66 -2.73; Al 1.46 1.99 -2.73; Al -1.46 -1.99 -2.73; Ti 0.00 0.00 -4.06"}}, {"site_under_the_outermost_atoms_Å": 4.2, "the_guest_lies": "in the site", "formation_energy_eV": {"rev-vdW-DF2": 0.54, "RPBE": 0.49, "BEEF-vdW": 0.54, "r²SCAN+rVV10": 0.65, "range": "0.16 eV, 29% of their mean size", "signs": "agree"}, "in_rev-vdW-DF2": {"move_off_the_site_Å": 0.02, "height_over_the_clean_face's_outermost_atoms_Å": -4.13, "nearest_neighbours_Å": {"Ti": [2.76, 2.76, 2.76, 2.77], "Al": [2.8, 2.8, 2.8, 2.81, 2.81, 2.82, 2.82, 2.82]}, "bader_charge_e": -0.87, "largest_move_of_a_film_atom_Å": 0.11, "it_and_its_neighbours_Å": "Cu 0.00 0.00 -4.13; Ti 0.00 0.00 -6.89; Ti -0.92 2.60 -4.17; Ti 0.92 -2.60 -4.17; Ti 0.00 0.00 -1.36; Al -2.35 0.65 -2.77; Al 2.35 -0.64 -2.77; Al -1.45 -1.98 -2.77; Al 1.45 1.98 -2.77; Al -2.35 0.65 -5.54; Al -1.45 -1.97 -5.53; Al 2.35 -0.65 -5.54; Al 1.46 1.97 -5.53"}}], "run_times": ["rev-vdW-DF2 single points on a crystal at several volumes in VASP, 3 runs (1 to 2 atoms): 267 to 539 s each on 16 vCPUs (AMD EPYC, Intel Xeon).", "RPBE single points on a crystal at several volumes in VASP, 3 runs (1 to 2 atoms): 24 to 63 s each on 16 vCPUs (AMD EPYC).", "BEEF-vdW single points on a crystal at several volumes in VASP, 3 runs (1 to 2 atoms): 256 to 542 s each on 16 vCPUs (AMD EPYC, Intel Xeon).", "r²SCAN+rVV10 single points on a crystal at several volumes in VASP, 3 runs (1 to 2 atoms): 81 to 160 s each on 16 vCPUs (AMD EPYC).", "a search with the learned potential PET-MAD, 3 runs (54 atoms): 42 to 55 s each on 16 vCPUs (AMD EPYC).", "rev-vdW-DF2 relaxation of a slab in VASP, with the learned potential PET-MAD choosing the steps, 4 runs (54 atoms): 562 to 2,329 s each on 16 vCPUs (AMD EPYC, Intel Xeon).", "rev-vdW-DF2 single point on a slab in VASP, with Bader's charges by critic2, 3 runs (54 atoms): 651 to 2,843 s each on 16 vCPUs (AMD EPYC).", "RPBE, BEEF-vdW and r²SCAN+rVV10 single points on a slab in VASP, 3 runs (54 atoms): 2,292 to 11,325 s each on 16 vCPUs (AMD EPYC, Intel Xeon).", "rev-vdW-DF2 test for spin in VASP, 3 runs (54 atoms): 1,442 to 6,173 s each on 16 vCPUs (AMD EPYC)."]}